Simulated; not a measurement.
{"material": "amorphous SiO₂/largely crystalline HfO₂ with an oxide layer of 75% P and 25% Sr", "family": "dipole layers between amorphous silica and largely crystalline hafnia", "design": {"dopant": "Sr", "codopant": "P", "share": 75}, "added_cations_1e14_per_cm2": {"P": 5.44, "Sr": 1.81}, "method": "Learned potentials made this structure. NEP89 quenched the two films, and PET-MAD relaxed them, and then, with every mass set to 25 u, melted the middle of the stack at 5000 K, held it at 3200 K for 4.5 ps, cooled it to 1400 K in 9 ps and then to 100 K, and relaxed it. r²SCAN at 500 eV (PAW, Γ point, dipole correction) then relaxed it for up to 12 steps, towards 0.12 eV/Å. Atoms tagged 0 stayed where the potentials put them, and those tagged 2 moved as one body. The undoped stacks' and crystalline oxides' values were calculated beforehand in the DFT code, with the same PAW files. A threshold shift is the vacuum step of a blank, which is the same stack with a layer of HfO₂, less this stack's. In trials with P alone, no chain of bonds joined the silica to the hafnia in 3 of 16 cells. The shift of such a cell is that of two separate faces with the oxide between them, and not of a bonded gate stack.", "check_against_measurements": "This method missed its check: for six elements, differences between mean shifts were 0.32 V off, where 0.25 was allowed and predicting no change gives 0.44. That supports a large change's direction, and not its size. The other quantities are unchecked. No measured shift was compared for P. Measured with Sr alone, in other stacks: the most negative of five caps of unknown dose (Kirsch et al., Applied Physics Letters, 2008), whose shifts were 0.25 to 0.6 V in size (Sivasubramani et al., VLSI Symposium 2007).", "limits": "There is no silicon channel, gate metal or fixed charge, and the layer was put at the interface by hand. The potentials have no explicit long-range electrostatics. PET-MAD's energies favour large dipoles more than r²SCAN's do, so it probably exaggerates differences between layers. The slab's free faces can set its gap. The melt's height is fixed by an assumed volume for each oxide, which the added thickness mostly repeats.", "note": "This is one small glass. Its step scatters from glass to glass by 0.6 to 1.2 V, depending on the layer, so only the mean of many is a prediction. A state's shares are as the DFT code divides it among the atoms, and another division would give other shares.", "zero_of_the_shifts": "The blank only adds HfO₂ to HfO₂, which should shift nothing, yet its vacuum step lies 0.26 ± 0.05 V from that of the stack with no layer, for an unknown cause. So the zero of these shifts is unsure by about that much, and those from the blank were mostly more negative than the measured ones.", "threshold_shift_of_all_cells_V": {"mean": -0.526, "standard_error": 0.096, "cells": 126, "mean_from_the_stack_with_no_layer": -0.262}, "r2SCAN": {"vacuum_step_hafnia_less_silica_eV": 1.44, "slab_gap_eV": 2.458, "highest_filled_state_shares": {"O": 0.93, "Si": 0.01, "Hf": 0.06, "P": 0.0, "Sr": 0.0}, "lowest_empty_state_shares": {"O": 0.69, "Si": 0.31, "Hf": 0.0, "P": 0.0, "Sr": 0.0}, "threshold_shift_V": -3.367, "largest_force_left_eV_per_angstrom": 0.112, "dopants": {"P": {"effective_coordination_number": 3.9, "oxygen_bond_angstrom": 1.534, "share_of_its_oxygens_on_Si": 0.33, "share_of_its_oxygens_on_Hf": 0.46}, "Sr": {"effective_coordination_number": 4.83, "oxygen_bond_angstrom": 2.454, "share_of_its_oxygens_on_Si": 0.11, "share_of_its_oxygens_on_Hf": 0.44}}, "Si_O_Si_bridges": 42, "oxygens_on_one_Si": 12, "O_O_bonds": 0}, "structure_from_the_learned_potentials": {"cell_angstrom": [10.5, 10.5, 30.0], "elements": "O O O O Si O O Si Si Si O O Si O O O O Si Si O O O O O Si Si O Si O O O O O Si Si Si O Si Si Si Si O O O O O O Si O O O O O O O O O O Si Si Si O O Si O O Si O O O Si O O O O O Hf O O Hf O O O O Hf O O O O O O O Hf O Hf O Hf O O Hf O O Hf Hf Hf Hf O Hf Hf O O Hf O O Hf O O O O O O Hf Hf O Hf O O O O O Hf Hf Hf O O Hf O Hf O O Hf O O O O P Sr O O O P O O O O Sr O P P O P O P O O O O O O", "tags": "1011010000011000100100010110010101111111100011011001010111101110100100012111122221221221111122111222111211122112121221212111211212122222122112221111111111111111111111111", "positions_angstrom": [[2.234, 6.856, 10.399], [8.428, 9.501, 7.435], [1.211, 2.208, 9.704], [1.177, 6.191, 12.717], [6.46, 1.243, 5.959], [8.975, 6.396, 12.554], [7.334, 5.438, 5.676], [0.918, 10.482, 6.473], [5.293, 10.36, 8.203], [8.407, 6.592, 6.134], [3.147, 2.494, 6.042], [5.989, 1.852, 11.878], [7.595, 6.882, 13.24], [2.041, 4.934, 6.012], [6.105, 4.55, 7.925], [6.341, 0.931, 7.551], [5.078, 10.486, 9.861], [0.314, 2.493, 8.286], [7.405, 8.448, 8.131], [1.961, 10.136, 9.894], [0.814, 1.424, 7.195], [8.409, 8.034, 5.304], [5.873, 8.886, 7.742], [4.901, 5.275, 10.199], [0.693, 5.272, 6.88], [6.34, 9.287, 10.484], [2.86, 10.389, 13.768], [3.574, 0.929, 6.087], [9.287, 2.164, 8.679], [5.158, 2.657, 9.568], [3.861, 0.274, 7.563], [6.081, 7.672, 21.492], [2.281, 0.068, 5.575], [0.604, 9.5, 9.249], [2.281, 7.149, 11.996], [10.285, 5.584, 12.121], [6.376, 6.452, 12.215], [0.832, 6.611, 9.619], [8.764, 1.071, 9.825], [7.562, 1.84, 12.365], [5.069, 8.068, 20.338], [7.872, 6.982, 7.626], [10.147, 10.115, 5.524], [5.003, 0.852, 5.289], [6.092, 9.662, 12.053], [0.092, 8.041, 9.693], [0.218, 3.897, 7.544], [4.92, 1.549, 10.695], [0.403, 9.702, 14.207], [9.927, 5.966, 6.109], [1.153, 6.205, 8.107], [5.193, 8.012, 10.442], [7.592, 0.254, 5.298], [1.81, 8.664, 12.348], [3.555, 4.084, 8.052], [7.368, 0.256, 9.983], [3.831, 6.732, 12.334], [3.379, 1.519, 11.128], [1.863, 1.044, 10.701], [6.264, 4.364, 6.294], [5.086, 6.589, 11.208], [9.948, 10.478, 9.787], [10.45, 5.547, 10.496], [4.898, 4.13, 8.966], [8.676, 1.955, 11.212], [6.743, 2.852, 5.844], [3.355, 4.049, 6.427], [1.105, 0.596, 12.122], [0.94, 9.397, 7.677], [4.732, 4.597, 5.738], [8.635, 9.6, 5.826], [7.49, 8.371, 9.744], [4.632, 9.525, 22.896], [10.015, 2.591, 14.723], [2.747, 9.192, 18.72], [5.304, 9.537, 19.712], [0.268, 2.734, 16.703], [7.401, 0.779, 24.656], [2.103, 9.523, 22.69], [0.861, 2.525, 24.278], [7.401, 7.781, 24.667], [9.427, 4.213, 17.186], [7.4, 4.274, 24.662], [4.958, 4.279, 24.704], [1.995, 9.598, 20.572], [4.957, 7.773, 24.707], [4.636, 2.527, 22.891], [8.75, 7.517, 20.834], [0.953, 7.824, 20.478], [8.457, 4.378, 21.032], [3.178, 4.095, 20.969], [3.547, 7.951, 20.965], [6.106, 2.526, 24.284], [9.879, 9.525, 22.899], [1.911, 2.495, 20.642], [2.334, 2.222, 16.145], [7.183, 2.638, 20.634], [4.959, 0.778, 24.707], [7.352, 6.034, 22.707], [6.104, 9.525, 24.288], [1.585, 4.393, 16.703], [0.48, 2.565, 18.775], [10.343, 9.396, 16.518], [0.856, 6.026, 24.28], [9.442, 0.818, 19.235], [9.846, 7.514, 19.144], [10.08, 9.451, 18.569], [3.518, 7.776, 23.176], [6.1, 6.026, 24.288], [9.904, 0.844, 16.924], [0.675, 0.619, 20.407], [8.765, 7.777, 23.189], [3.135, 0.828, 21.033], [7.35, 9.527, 22.703], [4.911, 5.069, 18.596], [4.635, 6.028, 22.888], [10.213, 4.279, 24.709], [8.566, 1.087, 21.045], [2.154, 7.779, 24.654], [5.832, 1.405, 19.872], [9.881, 6.029, 22.895], [9.686, 4.233, 19.326], [7.192, 6.211, 20.625], [0.662, 4.122, 20.806], [3.521, 4.277, 23.172], [9.094, 7.646, 16.826], [5.621, 6.942, 19.261], [2.108, 2.528, 22.69], [6.062, 4.394, 20.084], [2.154, 4.273, 24.647], [1.914, 5.851, 20.461], [3.523, 0.776, 23.173], [8.769, 4.278, 23.187], [10.214, 0.777, 24.707], [9.883, 2.529, 22.895], [0.859, 9.523, 24.28], [0.42, 5.827, 19.048], [8.771, 0.777, 23.184], [2.154, 0.774, 24.644], [5.417, 0.391, 17.622], [8.162, 5.823, 16.612], [2.105, 6.032, 22.694], [10.212, 7.774, 24.711], [7.356, 2.532, 22.701], [3.837, 3.569, 17.656], [2.911, 3.667, 16.405], [4.738, 6.452, 15.19], [8.913, 4.851, 14.797], [10.098, 4.07, 12.72], [3.694, 4.271, 15.264], [2.409, 8.678, 17.317], [6.194, 5.479, 17.034], [7.158, 6.574, 14.739], [7.557, 10.352, 18.847], [5.979, 9.64, 14.548], [4.058, 0.39, 15.75], [8.355, 2.615, 19.019], [9.251, 3.652, 13.982], [6.889, 9.698, 13.395], [7.75, 0.496, 13.293], [1.536, 9.984, 13.232], [8.341, 5.948, 18.794], [6.062, 0.177, 18.948], [7.887, 8.534, 13.23], [7.895, 3.071, 13.386], [3.604, 8.146, 16.561], [1.84, 9.943, 16.563], [1.133, 7.804, 17.28], [3.202, 5.937, 19.003]]}, "structure_after_r2SCAN": {"cell_angstrom": [10.5, 10.5, 30.0], "elements": "O O O O Si O O Si Si Si O O Si O O O O Si Si O O O O O Si Si O Si O O O O O Si Si Si O Si Si Si Si O O O O O O Si O O O O O O O O O O Si Si Si O O Si O O Si O O O Si O O O O O Hf O O Hf O O O O Hf O O O O O O O Hf O Hf O Hf O O Hf O O Hf Hf Hf Hf O Hf Hf O O Hf O O Hf O O O O O O Hf Hf O Hf O O O O O Hf Hf Hf O O Hf O Hf O O Hf O O O O P Sr O O O P O O O O Sr O P P O P O P O O O O O O", "tags": "1011010000011000100100010110010101111111100011011001010111101110100100012111122221221221111122111222111211122112121221212111211212122222122112221111111111111111111111111", "positions_angstrom": [[2.37, 6.825, 10.35], [8.428, 9.501, 7.435], [1.228, 2.226, 9.681], [1.296, 6.14, 12.645], [6.46, 1.243, 5.959], [9.116, 6.349, 12.367], [7.334, 5.438, 5.676], [0.918, 10.482, 6.473], [5.293, 10.36, 8.203], [8.407, 6.592, 6.134], [3.147, 2.494, 6.042], [6.049, 1.838, 11.856], [7.783, 6.859, 13.104], [2.041, 4.934, 6.012], [6.105, 4.55, 7.925], [6.341, 0.931, 7.551], [5.098, 10.489, 9.858], [0.314, 2.493, 8.286], [7.405, 8.448, 8.131], [2.023, 10.183, 9.826], [0.814, 1.424, 7.195], [8.409, 8.034, 5.304], [5.873, 8.886, 7.742], [4.946, 5.264, 10.178], [0.693, 5.272, 6.88], [6.375, 9.278, 10.467], [3.086, 10.392, 13.581], [3.574, 0.929, 6.087], [9.287, 2.164, 8.679], [5.2, 2.655, 9.537], [3.861, 0.274, 7.563], [6.669, 7.554, 21.085], [2.281, 0.068, 5.575], [0.66, 9.503, 9.26], [2.418, 7.102, 11.957], [10.427, 5.511, 12.026], [6.513, 6.448, 12.125], [0.944, 6.613, 9.622], [8.785, 1.04, 9.799], [7.618, 1.815, 12.363], [5.628, 7.873, 19.933], [7.872, 6.982, 7.626], [10.147, 10.115, 5.524], [5.003, 0.852, 5.289], [6.18, 9.654, 12.03], [0.209, 8.041, 9.742], [0.218, 3.897, 7.544], [4.967, 1.562, 10.684], [0.631, 9.633, 14.09], [9.927, 5.966, 6.109], [1.153, 6.205, 8.107], [5.239, 8.008, 10.414], [7.592, 0.254, 5.298], [1.98, 8.635, 12.236], [3.555, 4.084, 8.052], [7.38, 0.235, 9.903], [3.954, 6.683, 12.306], [3.422, 1.574, 11.08], [1.92, 1.073, 10.664], [6.264, 4.364, 6.294], [5.183, 6.576, 11.182], [9.972, 10.459, 9.752], [10.599, 5.484, 10.408], [4.898, 4.13, 8.966], [8.712, 1.881, 11.192], [6.743, 2.852, 5.844], [3.355, 4.049, 6.427], [1.197, 0.565, 12.063], [0.94, 9.397, 7.677], [4.732, 4.597, 5.738], [8.635, 9.6, 5.826], [7.535, 8.368, 9.734], [5.262, 9.36, 22.526], [10.209, 2.446, 14.452], [3.232, 9.041, 18.359], [5.866, 9.262, 19.136], [0.659, 2.573, 16.381], [8.031, 0.613, 24.286], [2.733, 9.358, 22.32], [1.491, 2.36, 23.908], [8.03, 7.616, 24.298], [9.876, 4.069, 16.882], [8.03, 4.109, 24.292], [5.587, 4.114, 24.334], [2.554, 9.451, 20.237], [5.587, 7.608, 24.337], [5.266, 2.362, 22.521], [9.302, 7.327, 20.522], [1.51, 7.665, 20.148], [9.049, 4.193, 20.688], [3.83, 3.939, 20.47], [4.119, 7.793, 20.582], [6.736, 2.36, 23.915], [10.509, 9.359, 22.529], [2.517, 2.318, 20.28], [2.676, 2.1, 15.747], [7.734, 2.442, 20.302], [5.588, 0.612, 24.337], [7.982, 5.869, 22.337], [6.734, 9.36, 23.918], [1.98, 4.273, 16.346], [0.995, 2.399, 18.403], [10.704, 9.252, 16.269], [1.485, 5.86, 23.911], [10.008, 0.67, 18.92], [10.377, 7.366, 18.863], [10.651, 9.304, 18.313], [4.147, 7.61, 22.806], [6.73, 5.861, 23.918], [10.286, 0.705, 16.634], [1.279, 0.505, 20.065], [9.394, 7.612, 22.819], [3.737, 0.656, 20.647], [7.98, 9.362, 22.333], [5.312, 4.748, 18.427], [5.264, 5.862, 22.518], [10.843, 4.114, 24.339], [9.157, 0.906, 20.693], [2.784, 7.613, 24.284], [6.429, 1.12, 19.596], [10.51, 5.864, 22.525], [10.245, 4.064, 19.017], [7.72, 6.012, 20.304], [1.275, 3.949, 20.449], [4.15, 4.111, 22.803], [9.505, 7.515, 16.588], [6.097, 6.632, 18.949], [2.737, 2.363, 22.32], [6.617, 4.168, 19.848], [2.784, 4.107, 24.277], [2.454, 5.71, 20.096], [4.152, 0.61, 22.803], [9.398, 4.112, 22.818], [10.844, 0.612, 24.337], [10.513, 2.364, 22.525], [1.489, 9.358, 23.91], [0.932, 5.68, 18.726], [9.401, 0.612, 22.815], [2.784, 0.608, 24.274], [6.056, 0.367, 17.243], [8.554, 5.666, 16.442], [2.734, 5.867, 22.324], [10.841, 7.608, 24.342], [7.986, 2.366, 22.331], [4.212, 3.362, 17.29], [3.285, 3.525, 16.042], [5.104, 6.281, 15.184], [9.235, 4.801, 14.585], [10.219, 3.962, 12.49], [4.083, 4.113, 14.904], [2.815, 8.588, 16.964], [6.628, 5.144, 16.845], [7.456, 6.537, 14.611], [8.146, 10.145, 18.467], [6.208, 9.418, 14.513], [4.401, 0.302, 15.614], [8.892, 2.448, 18.689], [9.448, 3.557, 13.805], [7.045, 9.617, 13.331], [7.815, 0.476, 13.29], [1.75, 9.958, 13.122], [8.857, 5.774, 18.511], [6.659, -0.012, 18.557], [8.081, 8.517, 13.016], [8.007, 3.064, 13.326], [4.007, 8.173, 16.137], [2.193, 9.873, 16.31], [1.593, 7.656, 16.905], [3.666, 5.8, 18.57]]}, "run_times": ["melt and quench of 2 cells with the learned potential PET-MAD, 64 runs (169 atoms): 3,320 to 8,867 s each on 4 vCPUs (AMD EPYC).", "r²SCAN relaxation, 127 runs (169 atoms): 142 to 1,340 s each on 16 vCPUs (AMD EPYC, Intel Xeon).", "HSE06 single point, 4 runs (169 atoms): 420 to 1,516 s each on 16 vCPUs (AMD EPYC, Intel Xeon)."]}